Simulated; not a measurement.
{"formula": "HgSnI2", "space_group": "R3m", "property": "relaxed structure and formation energy", "method": {"name": "r²SCAN+rVV10", "program": "our DFT code"}, "notes": ["A learned potential took the relaxation's first steps, and DFT finished it. No distortion of lower symmetry was looked for, except any that an order of spins or orbitals brings, so the crystal may be unstable against one.", "The values with spin–orbit coupling rest on a further run, with no atom moved. All the others leave it out. In our tests on six compounds, our DFT code and VASP differed by 0.01 eV per atom on average in the coupling's effect on the formation energy.", "The hull is built from a list of measured and predicted phases of these elements, in the same method. Most of those were relaxed by a learned potential and then loosely by DFT, which in a few left the potential's cell as it was.", "A label such as I1 counts that element's sites, in the structure's order.", "Our list of phases has no other structure of this formula, so none was compared.", "The gap of a halide in r²SCAN+rVV10 is typically 25 to 35% too narrow, by our tests.", "With spin–orbit coupling a gap in r²SCAN+rVV10 is usually too narrow, so it needn't be nearer the real one than the gap without."], "values": {"formation_energy_eV_per_atom": -0.298, "energy_above_hull_meV_per_atom": 94, "cohesive_energy_eV_per_atom": 2.08, "band_gap_eV": 1.66, "gap_is_direct": true, "least_direct_gap_eV": 1.66, "density_g_per_cm3": 5.93, "volume_Å3_per_atom": 40.12, "magnetic_order": "none", "formation_energy_with_spin_orbit_eV_per_atom": -0.262, "band_gap_with_spin_orbit_eV": 1.5, "least_direct_gap_with_spin_orbit_eV": 1.5, "dimensions_of_bonding": 3, "is_polar": true, "nearest_neighbours_Å": {"Sn–I": 3.18, "Hg–I": 3.84}, "neighbours": {"Hg": "6 I (3 at 3.84 and 3 at 3.85 Å) [distorted HgI₆ trigonal prism]", "Sn": "6 I at 3.18 Å [SnI₆ octahedron]", "I1": "3 Sn at 3.18 Å and 3 Hg at 3.84 Å", "I2": "3 Sn at 3.18 Å and 3 Hg at 3.85 Å"}, "lowest_mixture_of_other_formulas": [{"formula": "SnI2", "space_group": "P3m1", "share_of_atoms": 0.75, "formation_energy_eV_per_atom": -0.523, "structure_is_by_analogy": true}, {"formula": "Hg", "share_of_atoms": 0.25}], "energy_above_that_mixture_meV_per_atom": 94}, "structure": {"cell": {"a": 4.398, "c": 28.74}, "sites": [["Hg", "3a", 0, 0, 0], ["Sn", "3a", 0, 0, 0.1669], ["I", "3a", 0, 0, 0.5666], ["I", "3a", 0, 0, 0.7672]], "relaxed_in": "r²SCAN+rVV10", "before_relaxation": {"source": "a calculated one from the Alexandria database", "space_group": "R3m", "cell": {"a": 4.522, "c": 31.101}, "sites": [["Hg", "3a", 0, 0, 0], ["Sn", "3a", 0, 0, 0.1669], ["I", "3a", 0, 0, 0.5606], ["I", "3a", 0, 0, 0.7733]]}}, "notes_on_the_results": {"notes": ["Through its 6 I, Hg shares a face with 1 Sn, edges with 6 Hg and 3 Sn, and corners with 9 Sn. Through its 6 I, Sn shares a face with 1 Hg, edges with 3 Hg and 6 Sn, and corners with 9 Hg.", "The crystal's strongest bonds, judged by their lengths, formed layers before its relaxation, and now form a three-dimensional network. A bond that joins them, Hg–I, has shortened from 4.21 to 3.84 Å.", "The formation energy is relative to solid Hg, grey Sn and solid I₂.", "No moments survive from a start with parallel spins.", "The band gap is direct, at Γ."], "on_the_method": {"known_error": "On compounds with a large volume per atom in our tests, it missed measured formation enthalpies by 0.06 eV per atom and volumes by 1.7% on average. Its competing phases and elements may have used any of our builds. Put on one zero, their energies agreed within 0.13 meV per atom in nine of ten, but about one magnetic run in fifty ended in another state."}}, "run_times": {"relaxation_and_ground_state": ["The learned potential PET-MAD, first guess at the structure, which DFT may not use (4 atoms): 8 s on 4 vCPUs (Intel Xeon).", "Our DFT code, r²SCAN+rVV10 single point, 2 runs (4 atoms): 5 s (49 k-points) and 10 s (50 k-points, spin-polarised) on 4 vCPUs (Intel Xeon).", "Our DFT code, r²SCAN+rVV10 relaxation, 2 runs (4 atoms): 12 s (50 k-points, 6 steps) and 20 s (338 k-points, 4 steps) on 4 vCPUs (Intel Xeon).", "Our DFT code, r²SCAN+rVV10 single point with band energies, 2 runs (4 atoms, 64 k-points): 5 s (bands at 7 k-points) and 10 s (bands at 48 k-points) on 4 vCPUs (Intel Xeon).", "Our DFT code, r²SCAN+rVV10+SOC single point with band energies (4 atoms, 49 k-points, bands at 8 k-points): 11 s on 4 vCPUs (Intel Xeon).", "Our DFT code, r²SCAN+rVV10+SOC single point with band energies (4 atoms, 49 k-points, with a search for the band edges over many further k-points): 4 s on 16 vCPUs (AMD EPYC).", "Together these used 6.5 vCPU-minutes."]}}